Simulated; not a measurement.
{"formula": "Cu2MnSiTe4", "space_group": "I-42m", "property": "effective masses", "method": {"name": "r²SCAN+rVV10 without spin–orbit coupling or phonons, as the bare bands' conductivity masses, averaged over each edge's carriers at 300 K", "program": "The DFT code and BoltzTraP2 26.3.1", "known_error": "We have no test on magnets, whose masses depend strongly on the functional."}, "notes": ["A carrier's mass is the harmonic mean over directions.", "The distance to the next band is the least at one k-point, among the states within 0.1 eV of the edge.", "The masses are averaged over magnetic domains.", "Spin–orbit coupling on its heavy atoms can change the masses markedly.", "The moments are held in their order, which a real crystal may have lost at 300 K. Another order, even of nearly the same energy, can halve or double a heavy mass.", "The remaining notes are on the crystal's structure and ground state.", "Without a U, the gap in r²SCAN+rVV10 of a compound with moments on an open d shell can be several times too narrow.", "With spin–orbit coupling a gap in r²SCAN+rVV10 is usually too narrow, so it needn't be nearer the real one than the gap without.", "r²SCAN+rVV10 can choose the wrong magnetic order, or give one to a crystal that really has none."], "caution": "Some of these results are doubtful; see the notes after them.", "structure": {"cell": {"a": 6.048, "c": 11.737}, "sites": [["Cu", "4d", 0, 0.5, 0.25], ["Mn", "2a", 0, 0, 0], ["Si", "2b", 0, 0, 0.5], ["Te", "8i", 0.2368, 0.2368, 0.3687]], "relaxed_in": "r²SCAN+rVV10", "starting_structure": "a calculated one from the Materials Project"}, "values": {"electron_mass_mₑ": 1.6, "electron_masses_by_direction_mₑ": {"in the ab plane": 1.4, "along c": 2.3}, "electron_density_of_states_mass_mₑ": 1.4, "effective_density_of_conduction_states_at_300_K_per_cm3": 4.3e+19, "distance_to_the_next_conduction_band_of_its_spin_eV": 0.45, "hole_mass_mₑ": 0.76, "hole_masses_by_direction_mₑ": {"in the ab plane": 0.78, "along c": 0.71}, "hole_density_of_states_mass_mₑ": 1.5, "effective_density_of_valence_states_at_300_K_per_cm3": 4.4e+19, "distance_to_the_next_valence_band_of_its_spin_eV": 0.01}, "ground_state": {"method": "r²SCAN+rVV10", "program": "dft", "energy_above_hull_meV_per_atom": 23, "magnetic_order": "antiferromagnetic"}, "notes_on_the_results": {"notes": ["The gap of these bands, 0.80 eV, is well under HSE06's, 1.47, but HSE06 can overstate the gaps of such compounds, so either may be the nearer.", "The magnetic cell is twice as large as the crystal's primitive cell. That folds the bands, so the next band can be the same one, brought from another wavevector."]}, "run_times": {"this_property": ["r²SCAN+rVV10 single point with band energies, 6 runs (16 atoms, 108 k-points, spin-polarised): from 1.7 min (bands at 264 k-points) to 2.6 min (bands at 320 k-points) on 16 vCPUs, summing to 13 min.", "BoltzTraP2, band interpolation and Boltzmann transport (16 atoms, 10 bands, 806 irreducible k-points): 24 s on 4 vCPUs (AMD EPYC).", "Together these used 3.4 vCPU-hours."]}}